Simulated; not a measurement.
{"formula": "SnSiS3", "space_group": "P2_1/c", "property": "band gap under pressure", "method": {"name": "r²SCAN+rVV10, from cells of slightly less and more volume with the shape and atoms relaxed, at 0 K", "program": "dft", "known_error": "In our tests of r²SCAN on nine mostly stiff crystals without moments, the gap's dE/d ln V was on average 1.0 eV from the measured one and its dE/dP 7 meV per GPa, though a soft crystal's error per GPa can be many times that."}, "notes": ["Its molecules, chains or layers are only weakly bound to one another, so the modulus, and any slope per GPa, is rough.", "The slopes leave out spin–orbit coupling, which can change them.", "The remaining notes are on the crystal's structure and ground state.", "The gap in r²SCAN+rVV10 is typically 20 to 30% too narrow, by our tests."], "caution": "Some of these results are doubtful; see the notes after them.", "values": {"gap_slope_with_pressure_meV_per_GPa": null, "gap_slope_with_log_volume_eV": null, "least_direct_gap_slope_with_log_volume_eV": null, "hydrostatic_bulk_modulus_GPa": 17.2}, "structure": {"cell": {"a": 7.249, "b": 10.421, "c": 6.641, "beta": 105.9}, "sites": [["Sn", "4e", 0.134, 0.0671, 0.2861], ["Si", "4e", 0.3073, 0.7156, 0.4839], ["S", "4e", 0.0551, 0.6739, 0.9043], ["S", "4e", 0.2233, 0.5215, 0.4229], ["S", "4e", 0.4967, 0.7295, 0.7979]], "relaxed_in": "r²SCAN+rVV10", "starting_structure": "a calculated one from the Alexandria database"}, "ground_state": {"method": "r²SCAN+rVV10", "program": "dft", "energy_above_hull_meV_per_atom": 0, "band_gap_eV": 2.03, "band_gap_with_spin_orbit_eV": 2.01, "magnetic_order": "none"}, "notes_on_the_results": {"notes": ["With 2% less and more volume (steps of 0.02 in ln V), and the shape and atoms relaxed, the pressure changes by +0.37 and −0.31 GPa, which is a bulk modulus of 17.2 GPa. Each 1% of volume changes a by 0.44%, b by 0.52% and c by 0.06%, and the angles too.", "The r²SCAN+rVV10 gap changes by +7 meV when squeezed and by +29 meV when stretched. Those make no single slope. The squeezed side alone gives a dE/d ln V of −0.35 eV and the stretched side 1.43, and neither counts as a result.", "The least direct gap changes by +7 meV when squeezed and by +29 meV when stretched. Those make no single slope. The squeezed side alone gives a dE/d ln V of −0.35 eV and the stretched side 1.43, and neither counts as a result."]}, "run_times": {"this_property": ["r²SCAN+rVV10 relaxation in a fixed cell, 9 runs (20 atoms, 90 k-points): from 13 s (1 step) to 38 s (8 steps) on 16 vCPUs (AMD EPYC), summing to 3.9 min.", "r²SCAN+rVV10 single point with band energies, 3 runs (20 atoms, 20 k-points): from 8 s (bands at 35 k-points) to 9 s (bands at 29 k-points) on 16 vCPUs (AMD EPYC), summing to 26 s.", "Together these used 69 vCPU-minutes."]}}